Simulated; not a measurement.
{"material": "Hf0.5Zr0.5O2 with Ti on 6.25% of the cation sites, as a (111) film at -3% biaxial strain", "wanted": "its permittivity, stiffness and piezoelectric constants", "series": ["Hf0.5Zr0.5O2 with 2 X on cation sites, in a cell of 32 formula units, as a (111) film at -3% strain: the element X changes", "Hf0.5Zr0.5O2 with 2 Ti on cation sites, in a cell of 32 formula units, as a (111) film: the strain changes", "Fluorite oxides with 2 Ti on cation sites, in a cell of 32 formula units, as a (111) film at -3% strain: the host changes"], "method": "Plane-wave PAW DFT in our DFT code, at 0 K, in a neutral periodic cell of 32 formula units, Hf15Zr15Ti2O64, with a smooth cutoff centred at 570 eV (510 in HSE06). Structures were searched with the learned potential PET-MAD, and relaxed on the forces of r²SCAN+rVV10. The cations are in one fixed quasi-random arrangement. The search for the tetragonal phase leans against forms in which Hf and Zr lose their eighth bond, so such a form can lie lower. The film is a bulk cell with no surfaces, whose plane is held at this strain from the same composition's stress-free polar phase (positive is tensile). It can stretch and shear out of that plane. The other phases are clamped to that plane, each in the lowest of the orientations that fit it best. One that wasn't found may last in an orientation that fits less well. Values in r²SCAN, PBEsol and LDA are each relaxed again in that functional, on its own lattice. Gaps are between the last filled and the first empty level on four k-points that include Γ, after a search for lower electronic states, and HSE06's are on the r²SCAN+rVV10 structures. Optical permittivities and Born charges are by perturbation theory, on k-points that our DFT code refines. The ions' harmonic response, the stiffness and the Berry phases are by finite differences on the k-point (¼, ¼, ¼).", "definitions": "Permittivities are relative and at fixed strain, stiffnesses are at fixed field, and piezoelectric constants are the proper ones. All are those of one domain, with no part from moving walls, hopping defects or a change of phase. Axes 1, 2 and 3 are x, y and z, which lie along or near each cell's a, b and c. In the polar phase a is the long axis, and c points along the polarisation as counted from the fluorite structure. The tetragonal phase has a cell like the fluorite's, and its fourfold axis is that of its largest shift, which is usually a. d33f is along the normal of the film, with the plane across it clamped. A mean is a third of the trace. Stiffnesses are the slopes of the stress in the strained state, and C13 is that of σ3. The effective polar frequency is that at which one vibration with all the Born charges' strength would give the ions' part of the permittivity. The shifts are means along axis 3, for a field or a strain along it, and linearity is tested only there. Coordinations are Hoppe's effective ones.", "known_errors": ["Mean errors of r²SCAN+rVV10 against measurements at room temperature, with marks that were set beforehand: monoclinic and polar fluorites' static permittivity, 17% on 4 values (mark 25%); bulk yttria-stabilised zirconia's static permittivity, 21% on 4 values (mark 20%) and 44% on 1 change with doping, which misses; doped tetragonal and cubic films' static permittivity, 41% on 6 values (mark 25%), which misses; yttria-stabilised zirconia's optical permittivity, 9% on 1 value (mark 10%).", "For HfO2 and its alloys alone, the sizes were off by these amounts: static permittivity −31 to +145% (8 values).", "For ZrO2 and its alloys alone, the sizes were off by these amounts: static permittivity −11 to +27% (6 values); optical permittivity +9% (1 value).", "Laboratories differ by up to about half on these permittivities. Stiffnesses, piezoelectric constants, strained films and uncompensated vacancies weren't checked against measurements.", "Against denser k-meshes, in one or two doped cells, the semilocal permittivities, stiffnesses and e33 moved by 0.2% at most, and the shears' e by under 2%, but the one k-point splits tetragonal HfO2's two equal principal values by up to 6%.", "In 16 polar cells VASP, along our DFT code's patterns of shifts, differed on average by 2.9% in the ions' part of ε33, 3.7% in e33 and 0.6% in C33.", "In 3 doped hafnias, the standard deviation between two or three quasi-random arrangements was 0 to 2% in the monoclinic phase's mean static permittivity, 1 to 5% in the polar one's, 18 to 39% in the tetragonal one's and 7 to 43% in e33.", "In 5 doped zirconias, the standard deviation between two or three quasi-random arrangements was 0 to 1% in the monoclinic phase's mean static permittivity, 1 to 10% in the polar one's, 2 to 7% in the tetragonal one's and 3 to 32% in e33."], "doubts": ["Some of these results are doubtful; see the notes after them."], "phases": {"polar orthorhombic (Pca2₁)": {"mean_static_permittivity": {"r²SCAN+rVV10": 23.0, "r²SCAN": 23.7, "PBEsol": 24.2, "LDA": 22.8}, "static_permittivity_normal_to_the_film": {"r²SCAN+rVV10": 25.2, "r²SCAN": 26.1, "PBEsol": 26.6, "LDA": 24.8}, "static_permittivity_11_22_33": {"r²SCAN+rVV10": [19.9, 24.0, 25.0], "r²SCAN": [20.5, 25.0, 25.7], "PBEsol": [21.1, 25.9, 25.6], "LDA": [19.9, 24.4, 24.1]}, "mean_optical_permittivity": {"r²SCAN+rVV10": 5.05, "r²SCAN": 5.02, "PBEsol": 5.49, "LDA": 5.5}, "e33_C_per_m2": {"r²SCAN+rVV10": -2.36, "r²SCAN": -2.09, "PBEsol": -2.23, "LDA": -2.56}, "e31_C_per_m2": {"r²SCAN+rVV10": -1.32, "r²SCAN": -1.55, "PBEsol": -1.24, "LDA": -1.02}, "e32_C_per_m2": {"r²SCAN+rVV10": -2.07, "r²SCAN": -2.05, "PBEsol": -1.97, "LDA": -1.94}, "e15_C_per_m2": {"r²SCAN+rVV10": -0.19, "r²SCAN": -0.24, "PBEsol": -0.19, "LDA": -0.13}, "e24_C_per_m2": {"r²SCAN+rVV10": 0.82, "r²SCAN": 0.84, "PBEsol": 0.88, "LDA": 0.88}, "d33f_pm_per_V": {"r²SCAN+rVV10": -3.45, "r²SCAN": -3.9, "PBEsol": -3.36, "LDA": -2.98}, "C11_C22_C33_GPa": {"r²SCAN+rVV10": [456, 418, 380], "r²SCAN": [434, 418, 393], "PBEsol": [437, 402, 368], "LDA": [473, 421, 369]}, "C23_C13_C12_GPa": {"r²SCAN+rVV10": [137, 142, 193], "r²SCAN": [138, 134, 180], "PBEsol": [136, 141, 188], "LDA": [143, 157, 211]}, "C44_C55_C66_GPa": {"r²SCAN+rVV10": [94, 105, 145], "r²SCAN": [92, 98, 138], "PBEsol": [87, 97, 136], "LDA": [92, 107, 147]}, "gap_eV": {"r²SCAN+rVV10": 3.5, "r²SCAN": 3.47, "PBEsol": 3.09, "LDA": 3.12, "HSE06": 4.78}, "lattice_constants_A": {"r²SCAN+rVV10": [5.169, 4.968, 4.999], "r²SCAN": [5.186, 4.981, 5.016], "PBEsol": [5.161, 4.964, 4.994], "LDA": [5.116, 4.926, 4.949]}, "what_explains_them_in_r²SCAN+rVV10": {"angles_deg": [87.7, 87.9, 87.9], "volume_per_cation_site_A3": 32.03, "density_g_per_cm3": 8.37, "by_element": {"Ti": {"coordination": 6.3, "bond_A": 2.01, "bader_charge_e": 2.35, "mean_born_charge_e": 5.18, "shift_against_O_pm_per_MV_per_cm": 0.73, "shift_against_O_pm_per_percent_of_strain": -1.02}, "Hf": {"coordination": 6.8, "bond_A": 2.108, "bader_charge_e": 2.72, "mean_born_charge_e": 5.27, "shift_against_O_pm_per_MV_per_cm": 0.77, "shift_against_O_pm_per_percent_of_strain": -1.51}, "Zr": {"coordination": 6.7, "bond_A": 2.12, "bader_charge_e": 2.68, "mean_born_charge_e": 5.35, "shift_against_O_pm_per_MV_per_cm": 0.82, "shift_against_O_pm_per_percent_of_strain": -1.55}, "O": {"coordination": 3.4, "bond_A": 2.105, "bader_charge_e": -1.34, "mean_born_charge_e": -2.65}}, "mean_stress_in_the_plane_GPa": -13.5, "anions'_mean_polar_shift_A": 0.309, "effective_polar_frequency_per_cm": 322, "ions'_part_of_the_permittivity_33": {"linear": 20.0, "between fields of ±1 MV/cm": 20.0}, "with_the_ions_clamped": {"e33_C_per_m2": 0.66, "C33_GPa": 471}, "ions'_part_of_e33_C_per_m2": {"linear": -3.02, "between strains of ±0.5%": -3.03}}}, "tetragonal (P4₂/nmc)": {"orientation": "It has its fourfold axis at about 55° to the film's normal.", "mean_static_permittivity": {"r²SCAN+rVV10": 26.4, "r²SCAN": 28.8, "PBEsol": 25.8, "LDA": 23.5}, "static_permittivity_normal_to_the_film": {"r²SCAN+rVV10": 26.7, "r²SCAN": 30.2, "PBEsol": 23.8, "LDA": 21.5}, "static_permittivity's_principal_values": {"r²SCAN+rVV10": [16.8, 29.6, 32.8], "r²SCAN": [16.8, 32.3, 37.3], "PBEsol": [17.7, 28.4, 31.2], "LDA": [17.3, 24.8, 28.4]}, "mean_optical_permittivity": {"r²SCAN+rVV10": 4.88, "r²SCAN": 4.84, "PBEsol": 5.3, "LDA": 5.32}, "gap_eV": {"r²SCAN+rVV10": 3.46, "r²SCAN": 3.5, "PBEsol": 3.04, "LDA": 3.03, "HSE06": 4.72}, "lattice_constants_A": {"r²SCAN+rVV10": [5.253, 5.093, 5.1], "r²SCAN": [5.282, 5.103, 5.11], "PBEsol": [5.246, 5.094, 5.1], "LDA": [5.184, 5.056, 5.062]}, "share_of_Hf_and_Zr_with_eight_bonds_of_those_that_vacancies_allow": {"r²SCAN+rVV10": 0.07, "r²SCAN": 0.1, "PBEsol": 0.07, "LDA": 0.07}, "what_explains_them_in_r²SCAN+rVV10": {"angles_deg": [85.3, 86.0, 85.7], "volume_per_cation_site_A3": 33.83, "density_g_per_cm3": 7.923, "by_element": {"Ti": {"coordination": 4.9, "bond_A": 1.967, "bader_charge_e": 2.35, "mean_born_charge_e": 5.11, "shift_against_O_pm_per_MV_per_cm": 2.47}, "Hf": {"coordination": 6.4, "bond_A": 2.119, "bader_charge_e": 2.72, "mean_born_charge_e": 5.13, "shift_against_O_pm_per_MV_per_cm": 1.23}, "Zr": {"coordination": 6.4, "bond_A": 2.133, "bader_charge_e": 2.68, "mean_born_charge_e": 5.23, "shift_against_O_pm_per_MV_per_cm": 1.33}, "O": {"coordination": 3.2, "bond_A": 2.117, "bader_charge_e": -1.34, "mean_born_charge_e": -2.59}}, "mean_stress_in_the_plane_GPa": 0.5, "anions'_mean_tetragonal_shift_along_a_b_c_A": [0.35, 0.01, 0.03], "effective_polar_frequency_per_cm": 279, "ions'_part_of_the_permittivity_33": {"linear": 26.2, "between fields of ±1 MV/cm": 32.6}}}, "monoclinic (P2₁/c)": {"not_found": "It relaxed to a structure nearer to the tetragonal phase. It ended 0.34 Å rms from the pure tetragonal phase, with 0 atoms over 0.7 Å from its sites, and 39% of the way to the monoclinic phase."}}, "changes": {"from": "Hf0.5Zr0.5O2 with Ti on 6.25% of the cation sites, as a (111) film at 0% biaxial strain", "the polar phase's static permittivity normal to the film": {"r²SCAN+rVV10": 0.3, "r²SCAN": 0.2, "PBEsol": 0.3, "LDA": 0.3, "methods_agree_on_the_sign": "too close to tell"}, "the polar phase's e33, in C/m²": {"r²SCAN+rVV10": -0.54, "r²SCAN": -0.22, "PBEsol": -0.53, "LDA": -0.84, "methods_agree_on_the_sign": "yes"}, "the polar phase's d33 with its plane clamped, in pm/V": {"r²SCAN+rVV10": -1.44, "r²SCAN": -1.19, "PBEsol": -1.66, "LDA": -1.71, "methods_agree_on_the_sign": "yes"}, "the tetragonal phase's static permittivity normal to the film, with its fourfold axis at about 55° to the film's normal": {"r²SCAN+rVV10": -12.4, "r²SCAN": -5.2, "PBEsol": -17.4, "LDA": -15.8, "methods_agree_on_the_sign": "yes", "note": "In at least one method the other case's tetragonal cell is far from its pure phase."}}, "r²SCAN+rVV10_structure_of_the_polar_phase": {"cell_A": [[10.334, 0.197, 0.199], [0.163, 9.933, 0.199], [0.163, 0.197, 9.994]], "fractional_positions": {"Ti": "0.9843 0.9969 0.9997; 0.7667 0.4897 0.7492", "Hf": "0.9840 0.9922 0.4994; 0.0170 0.7602 0.2515; 0.9824 0.4932 0.5023; 0.0137 0.2576 0.7519; 0.7338 0.7577 0.5000; 0.7338 0.2629 0.5043; 0.5162 0.7547 0.7488; 0.5167 0.7576 0.2514; 0.4859 0.4922 0.9979; 0.4848 0.4932 0.4996; 0.5183 0.2609 0.7518; 0.2655 0.9872 0.2484; 0.2308 0.7627 0.0023; 0.2328 0.7605 0.5004; 0.2338 0.2571 0.9971", "Zr": "0.0144 0.7586 0.7533; 0.9850 0.4929 0.9972; 0.0166 0.2571 0.2532; 0.7656 0.9878 0.7500; 0.7670 0.9895 0.2465; 0.7358 0.7587 0.0007; 0.7656 0.4882 0.2502; 0.7351 0.2601 0.9986; 0.4859 0.9916 0.9970; 0.4861 0.9925 0.4994; 0.5168 0.2579 0.2524; 0.2635 0.9888 0.7502; 0.2641 0.4893 0.7491; 0.2647 0.4894 0.2471; 0.2329 0.2603 0.5016", "O": "0.8690 0.8520 0.8747; 0.8808 0.8506 0.6223; 0.8702 0.8524 0.3748; 0.8879 0.8551 0.1198; 0.9306 0.5828 0.8083; 0.8104 0.5834 0.5730; 0.9341 0.5870 0.3167; 0.8152 0.5858 0.0671; 0.8658 0.3590 0.8708; 0.8781 0.3516 0.6270; 0.8710 0.3526 0.3777; 0.8831 0.3486 0.1225; 0.9371 0.0840 0.8209; 0.8149 0.0875 0.5669; 0.9363 0.0839 0.3136; 0.8201 0.0824 0.0591; 0.6177 0.8862 0.8710; 0.6327 0.8937 0.6239; 0.6192 0.8937 0.3721; 0.6330 0.8941 0.1235; 0.6881 0.6481 0.8095; 0.5605 0.6645 0.5598; 0.6877 0.6623 0.3163; 0.5636 0.6608 0.0638; 0.6213 0.3963 0.8711; 0.6337 0.4008 0.6284; 0.6191 0.3947 0.3760; 0.6318 0.3961 0.1242; 0.6858 0.1602 0.8169; 0.5635 0.1647 0.5649; 0.6898 0.1630 0.3169; 0.5659 0.1598 0.0649; 0.3688 0.8504 0.8751; 0.3806 0.8491 0.6247; 0.3705 0.8517 0.3755; 0.3809 0.8497 0.1243; 0.4345 0.5833 0.8105; 0.3128 0.5856 0.5639; 0.4364 0.5840 0.3113; 0.3143 0.5864 0.0618; 0.3710 0.3518 0.8763; 0.3820 0.3513 0.6248; 0.3700 0.3540 0.3761; 0.3822 0.3501 0.1226; 0.4366 0.0845 0.8101; 0.3126 0.0837 0.5623; 0.4355 0.0831 0.3099; 0.3137 0.0846 0.0635; 0.1127 0.8996 0.8800; 0.1303 0.8956 0.6260; 0.1190 0.8957 0.3744; 0.1299 0.8984 0.1254; 0.1844 0.6629 0.8200; 0.0629 0.6621 0.5636; 0.1885 0.6648 0.3150; 0.0642 0.6592 0.0689; 0.1167 0.3921 0.8725; 0.1286 0.3965 0.6249; 0.1171 0.3961 0.3737; 0.1324 0.3892 0.1222; 0.1900 0.1668 0.8103; 0.0607 0.1617 0.5657; 0.1879 0.1619 0.3139; 0.0609 0.1506 0.0563"}}, "notes_on_the_results": {"doubts": ["In every method the tetragonal cell has distorted with the cell's own period, and only 7 to 10% of the Hf and Zr that could have eight bonds keep them. That can halve its permittivity.", "The tetragonal phase's ions don't respond linearly to fields of ±1 MV/cm in r²SCAN+rVV10, so its linear values may hold only for much smaller ones."]}, "run_times": ["one phase's search with PET-MAD, and its r²SCAN+rVV10 relaxations in our DFT code, 3 runs (96 atoms): 216 to 412 s each on 4 vCPUs (AMD EPYC).", "one phase's search with PET-MAD, and its r²SCAN+rVV10 relaxations in our DFT code, 3 runs (96 atoms): 200 to 458 s each on 8 vCPUs (AMD EPYC).", "one phase's r²SCAN+rVV10 relaxations in our DFT code as a clamped film, with starts and steps from PET-MAD, 3 runs (96 atoms): 247 to 754 s each on 8 vCPUs (Intel Xeon).", "r²SCAN+rVV10 relaxations and responses to fields and strains, for 2 phases, in our DFT code (96 atoms): 7,548 s on 16 vCPUs (Intel Xeon).", "the phases relaxed again in r²SCAN, in our DFT code, with steps from PET-MAD (96 atoms): 193 s on 8 vCPUs (Intel Xeon).", "r²SCAN relaxations and responses to fields and strains, for 2 phases, in our DFT code (96 atoms): 1,906 s on 16 vCPUs (Intel Xeon 6975P-C).", "the phases relaxed again in PBEsol, in our DFT code, with steps from PET-MAD (96 atoms): 123 s on 8 vCPUs (Intel Xeon).", "PBEsol relaxations and responses to fields and strains, for 2 phases, in our DFT code (96 atoms): 1,748 s on 16 vCPUs (Intel Xeon Platinum 8488C).", "the phases relaxed again in LDA, in our DFT code, with steps from PET-MAD (96 atoms): 116 s on 8 vCPUs (AMD EPYC).", "LDA relaxations and responses to fields and strains, for 2 phases, in our DFT code (96 atoms): 2,400 s on 16 vCPUs (Intel Xeon).", "HSE06 single points in our DFT code, with a search for lower electronic states (96 atoms): 990 s on 16 vCPUs (Intel Xeon)."]}